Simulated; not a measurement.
{"formula": "Y6AlTe2", "space_group": "P-62m", "property": "relaxed structure and formation energy", "method": {"name": "r²SCAN+rVV10", "program": "dft", "known_error": "On compounds with a large volume per atom in our tests, it missed measured formation enthalpies by 0.06 eV per atom and volumes by 1.7% on average. Its competing phases and elements may have used any of our builds. Put on one zero, their energies agreed within 0.13 meV per atom in nine of ten, but about one magnetic run in fifty ended in another state."}, "notes": ["A learned potential took the relaxation's first steps, and DFT finished it. No distortion of lower symmetry was looked for, except any that an order of spins or orbitals brings, so the crystal may be unstable against one.", "The values with spin–orbit coupling rest on a further run, with no atom moved and the spins started along c. All the others leave it out.", "The hull is built from a list of measured and predicted phases of these elements, in the same method. Most of those were relaxed by a learned potential and then loosely by DFT, which in a few left the potential's cell as it was.", "In our tests the cohesive energies of 22 transition metals missed by 0.4 eV per atom on average, and a compound carries its elements' errors in proportion.", "The states at the Fermi level are averaged over about 0.1 eV.", "A label such as Y1 counts that element's sites, in the structure's order.", "The formation energy is relative to hcp Y (ferromagnetic in r²SCAN+rVV10, unlike the real metal; the moments lower that metal by about 40 meV per Y atom), fcc Al and trigonal Te."], "caution": "Some of these results are doubtful; see the notes after them.", "structure": {"cell": {"a": 8.224, "c": 4.265}, "sites": [["Y", "3f", 0.4027, 0, 0], ["Y", "3g", 0.7528, 0, 0.5], ["Al", "1a", 0, 0, 0], ["Te", "2d", "1/3", "2/3", 0.5]], "relaxed_in": "r²SCAN+rVV10", "before_relaxation": {"source": "a calculated one from the Alexandria database", "space_group": "P-62m", "cell": {"a": 8.31, "c": 4.245}, "sites": [["Y", "3f", 0.4041, 0, 0], ["Y", "3g", 0.7548, 0, 0.5], ["Al", "1a", 0, 0, 0], ["Te", "2d", "1/3", "2/3", 0.5]]}}, "values": {"formation_energy_eV_per_atom": -0.808, "energy_above_hull_meV_per_atom": 37, "cohesive_energy_eV_per_atom": 4.68, "band_gap_eV": 0.0, "states_at_fermi_level_per_eV_per_atom": 0.73, "unenhanced_sommerfeld_coefficient_mJ_per_K2_per_mol_of_atoms": 1.72, "density_g_per_cm3": 5.42, "volume_Å3_per_atom": 27.76, "magnetic_order": "ferromagnetic", "kind_of_order_is_decided_in_this_method": false, "net_moment_μB_per_formula_unit": 2.73, "formation_energy_with_spin_orbit_eV_per_atom": -0.804, "band_gap_with_spin_orbit_eV": 0.0, "states_at_fermi_level_with_spin_orbit_per_eV_per_atom": 0.76, "dimensions_of_bonding": 3, "is_polar": false, "nearest_neighbours_Å": {"Y–Al": 2.95, "Y–Te": 3.16}, "neighbours": {"Y1": "4 Te at 3.29 Å, 1 Al at 3.31 Å and 6 Y (2 at 3.58 and 4 at 3.59 Å)", "Y2": "2 Al at 2.95 Å, 2 Te at 3.16 Å and 8 Y (2 at 3.52, 2 at 3.58 and 4 at 3.59 Å)", "Al": "9 Y (6 at 2.95 and 3 at 3.31 Å) [tricapped trigonal prism]", "Te": "9 Y (3 at 3.16 and 6 at 3.29 Å)"}, "lowest_mixture_of_other_formulas": [{"formula": "Y5Al2Te2", "space_group": "Cmce", "share_of_atoms": 0.5, "formation_energy_eV_per_atom": -0.972, "structure_is_from": "Alexandria"}, {"formula": "Y8Te3", "space_group": "C2/m", "share_of_atoms": 0.407, "formation_energy_eV_per_atom": -0.882, "structure_is_from": "the Materials Project"}, {"formula": "Y", "share_of_atoms": 0.093}], "energy_above_that_mixture_meV_per_atom": 37}, "notes_on_the_results": {"notes": ["Through its 4 Te, Y1 shares edges with 8 Y, and corners with 16 Y (Y–Te–Y 68 to 140°). Through its 2 Te, Y2 shares edges with 2 Y, and corners with 12 Y (Y–Te–Y 68 to 140°). That count leaves out Al.", "Another structure of this formula, one built by analogy with a form of Lu₆CuTe₂, in space group Pnma, lies 37 meV per atom below the crystal. That structure has a formation energy of −0.845 eV per atom and 28.8 Å³ per atom, and is listed with 36 atoms in its primitive cell. On its own mesh of k-points, that structure's gap is zero in r²SCAN+rVV10 (a full calculation may find another magnetic order, and a gap that differs by about 1 eV).", "The relaxed crystal is itself among the listed phases, one from Alexandria.", "The magnetic order is undecided, since the lowest states are too close to rank with confidence. DFT often gives a metal weak moments that the real one lacks, so this one's may not be real."]}, "run_times": {"relaxation_and_ground_state": ["The learned potential PET-MAD, first guess at the structure, which DFT may not use (9 atoms): 11 s on 4 vCPUs (AMD EPYC).", "r²SCAN+rVV10 single point, 5 runs (9 atoms): from 15 s (225 k-points, light settings) to 57 s (54 k-points, spin-polarised) on 4 vCPUs, summing to 2.6 min.", "r²SCAN+rVV10 single point, 13 runs (spin-polarised): from 7 s (9 atoms, 324 k-points, light settings) to 41 s (18 atoms, 216 k-points) on 16 vCPUs, summing to 4.9 min.", "r²SCAN+rVV10 relaxation, 3 runs (spin-polarised): from 15 s (9 atoms, 225 k-points, 2 steps) to 77 s (18 atoms, 216 k-points, 5 steps) on 16 vCPUs (AMD EPYC), summing to 1.8 min.", "r²SCAN+rVV10 single point with band energies (9 atoms, 432 k-points, bands at 98 k-points, spin-polarised): 20 s on 16 vCPUs (AMD EPYC).", "r²SCAN+rVV10 single point with density of states (9 atoms, 112 k-points, 896-point k-mesh for the density of states, spin-polarised): 27 s on 16 vCPUs (Intel Xeon).", "r²SCAN+rVV10+SOC single point with density of states (9 atoms, 112 k-points, 896-point k-mesh for the density of states): 26 s on 16 vCPUs (AMD EPYC).", "Together these used 2.3 vCPU-hours."]}}